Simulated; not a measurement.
{"formula": "MgZr2Rh2", "space_group": "P4/mbm", "property": "plasma frequency and Fermi velocity", "method": {"name": "r²SCAN", "program": "The DFT code and BoltzTraP2 26.3.1", "known_error": "In our tests on 28 metals, its plasma frequencies missed the measured ones by 13% in the median and were mostly too high, most of all in the magnets Fe and FeSn, at 1.7 and 2.6 times the measured."}, "notes": ["BoltzTraP2 interpolated the bands from 714 irreducible k-points. The sums over the Fermi surface are at 300 K, without spin–orbit coupling. The plasma frequency is Drude's, unscreened. All electrons are taken to have one mean free path λ, which isn't calculated. Correlations that make electrons heavier are left out."], "structure": {"cell": {"a": 7.641, "c": 3.204}, "sites": [["Mg", "2a", 0, 0, 0], ["Zr", "4h", 0.1596, 0.6596, 0.5], ["Rh", "4g", 0.3617, 0.8617, 0]], "relaxed_in": "r²SCAN", "starting_structure": "a calculated one from the Alexandria database"}, "values": {"plasma_frequency_eV": 3.46, "rms_fermi_velocity_1e5_m_per_s": 3.25, "resistivity_times_mean_free_path_1e-16_ohm_m2": 14.5, "lowest_plasma_frequency_eV": 2.8, "highest_plasma_frequency_eV": 3.75, "resistivity_times_mean_free_path_along_best_axis_1e-16_ohm_m2": 12.8, "resistivity_times_mean_free_path_along_worst_axis_1e-16_ohm_m2": 19.9}, "ground_state": {"method": "r²SCAN", "program": "dft", "energy_above_hull_meV_per_atom": 28, "magnetic_order": "none"}, "notes_on_the_results": {"notes": ["The plasma frequency is 3.75 eV in the ab plane and 2.80 along c, with a root mean square of 3.46. On their own k-mesh, these sums have 0.81 states per eV and atom at the Fermi level.", "The resistivity times λ is 12.8 × 10⁻¹⁶ Ω m² in the ab plane and 19.9 along c, with a harmonic mean of 14.5."]}, "run_times": {"this_property": ["r²SCAN single point with band energies (10 atoms, 252 k-points, bands at 54 k-points): 20 s on 4 vCPUs (AMD EPYC).", "r²SCAN single point with band energies, 6 runs (10 atoms, 252 k-points): from 9 s (bands at 120 k-points) to 24 s (bands at 714 k-points) on 16 vCPUs (AMD EPYC), summing to 82 s.", "BoltzTraP2, band interpolation and Boltzmann transport, 4 runs (10 atoms): from 3 s (9 bands, 54 irreducible k-points) to 7 s (10 bands, 714 irreducible k-points) on 4 vCPUs (AMD EPYC), summing to 17 s.", "Together these used 24 vCPU-minutes."]}}